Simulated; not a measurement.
{"material": "amorphous Sb₆₀As₈S₃₂", "nominal_atomic_percent": {"As": 8.0, "S": 32.0, "Sb": 60.0}, "how_its_cells_were_made": "A learned potential (a NEP) cooled 6 melts of about 100 atoms (starting temperature 1200 K) at 0.7 K/ps, under 0.3 GPa, and another, PET-MAD, annealed them. VASP, in r²SCAN+rVV10 without spin, then relaxed each glass's atoms and volume at 0 K. The melts were cooled under a load, which was chosen to bring six trial glasses near their measured densities. So fast a quench leaves more disorder than a real glass has, and the composition may really crystallise or unmix.", "cell": "Number 1 of 6. One cell's values scatter about the glass's.", "atoms_in_the_cell": {"As": 8, "S": 32, "Sb": 60}, "structure": {"method": "A learned potential's quench, last relaxed in r²SCAN+rVV10 by our DFT code.", "cubic_cell_side_angstrom": 14.242, "positions_angstrom": {"As": [[8.32, 14.12, 5.72], [13.68, 4.94, 0.23], [1.6, 1.87, 11.08], [10.81, 3.97, 2.63], [6.0, 6.29, 3.65], [3.5, 0.4, 11.73], [1.8, 1.9, 8.56], [4.67, 7.67, 9.22]], "S": [[13.23, 6.91, 11.01], [12.89, 3.6, 3.41], [0.61, 9.32, 3.91], [7.26, 14.11, 1.72], [7.64, 5.18, 9.12], [8.51, 8.74, 4.86], [8.45, 3.61, 5.57], [5.22, 8.11, 0.45], [8.31, 2.48, 13.98], [3.33, 1.02, 1.02], [1.63, 10.06, 8.44], [10.58, 12.36, 8.07], [9.7, 0.61, 11.48], [11.28, 12.27, 12.96], [5.58, 11.32, 3.85], [1.02, 12.18, 11.54], [12.77, 3.15, 11.25], [13.22, 6.45, 5.06], [11.48, 9.6, 5.09], [10.85, 12.83, 2.25], [13.73, 11.66, 6.28], [10.46, 8.65, 12.51], [12.04, 1.63, 0.01], [8.08, 10.96, 0.65], [13.75, 11.33, 1.15], [13.79, 14.0, 8.87], [9.11, 7.61, 1.46], [2.12, 6.81, 13.33], [9.93, 1.9, 2.76], [7.96, 5.76, 12.88], [6.39, 2.44, 11.04], [11.8, 1.18, 6.19]], "Sb": [[4.23, 10.33, 11.61], [1.49, 2.08, 4.91], [12.94, 11.7, 8.57], [7.31, 4.83, 1.81], [2.86, 6.44, 5.74], [1.28, 6.27, 8.14], [2.19, 13.52, 13.78], [10.55, 5.93, 6.79], [10.81, 1.41, 8.43], [6.67, 12.36, 6.89], [8.1, 1.95, 7.41], [4.97, 8.16, 6.62], [7.73, 6.39, 6.9], [3.46, 5.35, 9.75], [4.47, 6.61, 12.81], [7.09, 7.3, 10.29], [4.89, 0.3, 6.18], [11.96, 4.04, 9.06], [11.23, 3.95, 14.16], [7.26, 8.59, 2.8], [9.85, 0.37, 13.99], [13.86, 1.41, 2.72], [0.16, 3.71, 7.38], [4.12, 11.41, 0.01], [11.37, 10.91, 0.83], [4.25, 2.93, 8.4], [2.8, 4.53, 1.88], [3.86, 7.32, 2.41], [0.24, 4.95, 11.91], [1.93, 12.7, 3.47], [5.72, 1.46, 13.19], [1.28, 2.41, 0.55], [4.83, 4.39, 5.97], [1.99, 8.76, 10.57], [12.86, 7.42, 0.95], [8.12, 8.06, 13.48], [0.71, 9.35, 0.18], [13.96, 10.04, 11.78], [3.58, 10.65, 7.04], [10.33, 10.74, 11.2], [10.87, 13.19, 5.77], [10.84, 6.34, 10.68], [7.61, 2.34, 3.57], [6.75, 12.57, 13.5], [7.38, 10.81, 11.09], [3.96, 12.67, 9.9], [4.71, 13.58, 3.38], [13.79, 0.01, 11.3], [8.19, 9.0, 8.22], [10.98, 8.21, 8.49], [8.42, 12.28, 2.77], [0.43, 6.91, 3.18], [3.23, 10.22, 4.1], [4.05, 2.74, 3.75], [6.8, 13.26, 9.64], [8.77, 2.91, 11.6], [5.05, 4.17, 0.14], [10.7, 7.41, 4.33], [2.07, 13.75, 6.17], [13.62, 9.06, 6.08]]}}, "density": {"method": "The volume that VASP's r²SCAN+rVV10 gave after the learned potential's quench.", "known_error": "It was about 4% under the measured density in 32 chalcogenide glasses and films.", "g_per_cm3": 5.13}, "thermal_conductivity": {"method": "Calculated by the harmonic theory of Allen and Feldman, in r²SCAN+rVV10 without spin, by our plane-wave PAW DFT code. That relaxed the cell's atoms again at its volume, to 0.003 eV/Å, and found its force constants by perturbation theory, at 300 eV and Γ. They were interpolated to 4×4×4 wavevectors. The long-ranged forces of the Born charges are left out in this cell, where the filled and empty levels at that k-point, which may be a defect's, lie within 0.5 eV, and the levels there are smeared by 0.05 eV. A mode's diffusivity sums its couplings to the others by the heat flux, and we gave that sum's delta function a Gaussian's standard deviation of 0.42 meV, which is four spacings of the lower half of the modes. The modes have Bose–Einstein statistics, and the structure is frozen at every temperature. Anharmonicity, the long free paths of sound waves, any electrons' heat and a film's interfaces are left out.", "known_error": "It usually reads low, and it failed its check on changes. For about 35 chalcogenide glasses and films at room temperature, it gave a median of about 0.75 of the measured value, and 0.6 to 1.15 for eight in ten. Most bulk selenides read about 0.7, as did Ge₂Sb₂Te₅, the best-measured film, while one laboratory's films and two Te-rich glasses mostly read high. It followed the changes among bulk Ge–Ga–Se glasses, but among like tellurides it did worse than assuming none. Other temperatures are unchecked, and many such glasses soften or crystallise below 600 K.", "at_300_k_w_per_m_k": 0.159, "along_x_y_and_z_at_300_k_w_per_m_k": [0.167, 0.152, 0.158], "by_temperature_w_per_m_k": {"100 K": 0.143, "150 K": 0.152, "200 K": 0.156, "250 K": 0.158, "300 K": 0.159, "400 K": 0.16, "500 K": 0.161, "600 K": 0.161}}, "run_times": ["r²SCAN+rVV10 relaxation, perturbation theory and Allen–Feldman sums in our DFT code (100 atoms): 718 s on 16 vCPUs (AMD EPYC)."]}